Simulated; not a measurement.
{"formula": "Mg2GaAl9", "space_group": "P4/mmm", "property": "electric field gradients and quadrupole couplings", "method": {"name": "r²SCAN", "program": "dft", "known_error": "In our tests on 74 crystals, 83 quadrupole couplings of various elements lay typically 10% from the measured ones, and within 25% four times in five, though small ones can be far off."}, "notes": ["The gradients are for atoms at rest. Vzz is the tensor's principal value of largest size. A coupling is the size of eQVzz/h, for the isotope's tabulated quadrupole moment Q (Stone, IAEA, INDC(NDS)-0833, 2021). A site's number counts its element's sites in the structure's order."], "caution": "Some of these results are doubtful; see the notes after them.", "structure": {"cell": {"a": 4.073, "c": 12.241}, "sites": [["Mg", "2g", 0, 0, 0.3322], ["Ga", "1a", 0, 0, 0], ["Al", "1c", 0.5, 0.5, 0], ["Al", "2e", 0, 0.5, 0.5], ["Al", "2h", 0.5, 0.5, 0.3307], ["Al", "4i", 0, 0.5, 0.163]], "relaxed_in": "r²SCAN", "starting_structure": "a calculated one from the Alexandria database"}, "values": {"sites": {"Mg": {"Vzz_1e21_V_per_m2": -0.08, "asymmetry": 0.0, "isotope": "25Mg", "quadrupole_coupling_size_MHz": 0.4, "highest_NQR_line_MHz": 0.12}, "Ga": {"Vzz_1e21_V_per_m2": null}, "Al1": {"Vzz_1e21_V_per_m2": -1.15, "asymmetry": 0.0, "Vzz_axis": "along c", "isotope": "27Al", "quadrupole_coupling_size_MHz": 4.06, "highest_NQR_line_MHz": 1.22}, "Al2": {"Vzz_1e21_V_per_m2": 0.21, "asymmetry": 0.28, "Vzz_axis": "at right angles to c", "isotope": "27Al", "quadrupole_coupling_size_MHz": 0.73, "highest_NQR_line_MHz": 0.216}, "Al3": {"Vzz_1e21_V_per_m2": 0.46, "asymmetry": 0.0, "Vzz_axis": "along c", "isotope": "27Al", "quadrupole_coupling_size_MHz": 1.63, "highest_NQR_line_MHz": 0.488}, "Al4": {"Vzz_1e21_V_per_m2": -0.26, "asymmetry": 0.24, "Vzz_axis": "at right angles to c", "isotope": "27Al", "quadrupole_coupling_size_MHz": 0.929, "highest_NQR_line_MHz": 0.276}}}, "ground_state": {"method": "r²SCAN", "program": "dft", "energy_above_hull_meV_per_atom": 68, "magnetic_order": "none"}, "notes_on_the_results": {"notes": ["In 10²¹ V/m², Vzz comes out as +1.18 (asymmetry 0.00) at Ga. That isn't given as a value, since it changes much with the k-points.", "At Al2, a coarser mesh of k-points changes the gradient by 20%.", "At Al3, a coarser mesh of k-points changes the gradient by 20%.", "At Al4, a coarser mesh of k-points changes the gradient by 8%.", "By Löwdin's projections, Al1's p orbital along the axis of Vzz holds 0.69 electrons, and the two across it 0.63 each on average; Al3's p orbital along the axis of Vzz holds 0.68 electrons, and the two across it 0.84 each on average; Al4's p orbital along the axis of Vzz holds 0.69 electrons, and the two across it 0.74 each on average. These counts move charge from anions to cations, so they compare only between sites with like neighbours, and to about 0.03 electron. In our tests an imbalance of under 0.2 electron followed the gradient poorly.", "At Mg, a coarser mesh of k-points may change the gradient by up to a quarter, or by 0.04 × 10²¹ V/m² where it is small."]}, "run_times": {"this_property": ["r²SCAN single point with electric field gradients (12 atoms, 968 k-points): 6 s on 16 vCPUs (AMD EPYC).", "r²SCAN single point with electric field gradients (12 atoms, 432 k-points): 12 s on 4 vCPUs (AMD EPYC).", "r²SCAN single point (12 atoms, 432 k-points): 14 s on 4 vCPUs (AMD EPYC).", "Together these used 3.3 vCPU-minutes."]}}